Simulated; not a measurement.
{"formula": "Zr8Ga2C3N3", "space_group": "P-3m1", "property": "relaxed structure and formation energy", "method": {"name": "r²SCAN", "program": "dft", "known_error": "On alloys and other crystals with few anions or none in our tests, it missed measured formation enthalpies by 0.05 eV per atom and volumes by 1.5% on average. Its competing phases and elements may have used any of our builds. Put on one zero, their energies agreed within 0.13 meV per atom in nine of ten, but about one magnetic run in fifty ended in another state."}, "notes": ["A learned potential took the relaxation's first steps, and DFT finished it. No distortion of lower symmetry was looked for, except any that an order of spins or orbitals brings, so the crystal may be unstable against one.", "The hull is built from a list of measured and predicted phases of these elements, in the same method. Most of those were relaxed by a learned potential and then loosely by DFT, which in a few left the potential's cell as it was.", "In our tests the cohesive energies of 22 transition metals missed by 0.4 eV per atom on average, and a compound carries its elements' errors in proportion.", "The states at the Fermi level are averaged over about 0.1 eV.", "A label such as Zr1 counts that element's sites, in the structure's order.", "Our list of phases has no other structure of this formula, so none was compared."], "structure": {"cell": {"a": 3.308, "c": 24.607}, "sites": [["Zr", "2c", 0, 0, 0.1612], ["Zr", "2c", 0, 0, 0.344], ["Zr", "2d", "1/3", "2/3", 0.0536], ["Zr", "2d", "1/3", "2/3", 0.4457], ["Ga", "2d", "1/3", "2/3", 0.2536], ["C", "1a", 0, 0, 0], ["C", "2d", "1/3", "2/3", 0.8865], ["N", "1b", 0, 0, 0.5], ["N", "2d", "1/3", "2/3", 0.6056]], "relaxed_in": "r²SCAN", "before_relaxation": {"source": "a calculated one from the Open Quantum Materials Database", "space_group": "P-3m1", "cell": {"a": 3.313, "c": 24.68}, "sites": [["Zr", "2c", 0, 0, 0.1607], ["Zr", "2c", 0, 0, 0.3428], ["Zr", "2d", "1/3", "2/3", 0.0534], ["Zr", "2d", "1/3", "2/3", 0.4453], ["Ga", "2d", "1/3", "2/3", 0.2525], ["C", "1a", 0, 0, 0], ["C", "2d", "1/3", "2/3", 0.887], ["N", "1b", 0, 0, 0.5], ["N", "2d", "1/3", "2/3", 0.607]]}}, "values": {"formation_energy_eV_per_atom": -1.27, "energy_above_hull_meV_per_atom": 62, "cohesive_energy_eV_per_atom": 6.8, "band_gap_eV": 0.0, "states_at_fermi_level_per_eV_per_atom": 0.2, "unenhanced_sommerfeld_coefficient_mJ_per_K2_per_mol_of_atoms": 0.48, "density_g_per_cm3": 6.75, "volume_Å3_per_atom": 14.57, "magnetic_order": "none", "dimensions_of_bonding": 3, "is_polar": false, "nearest_neighbours_Å": {"Zr–C": 2.24, "Zr–N": 2.28, "Zr–Ga": 2.93}, "neighbours": {"Zr1": "3 C at 2.24 Å, 3 Ga at 2.97 Å and 9 Zr (3 at 3.27 and 6 at 3.31 Å)", "Zr2": "3 N at 2.28 Å, 3 Ga at 2.93 Å and 9 Zr (3 at 3.15 and 6 at 3.31 Å)", "Zr3": "6 C (3 at 2.32 and 3 at 2.41 Å) and 12 Zr (3 at 3.26, 3 at 3.27 and 6 at 3.31 Å) [ZrC₆ octahedron]", "Zr4": "6 N (3 at 2.29 and 3 at 2.33 Å) and 12 Zr (3 at 3.15, 3 at 3.29 and 6 at 3.31 Å) [ZrN₆ octahedron]", "Ga": "6 Zr (3 at 2.93 and 3 at 2.97 Å) and 6 Ga at 3.31 Å [anticuboctahedron]", "C1 and C2": "6 Zr at 2.24 to 2.41 Å", "N1": "6 Zr at 2.33 Å", "N2": "6 Zr (3 at 2.28 and 3 at 2.29 Å)"}, "lowest_mixture_of_other_formulas": [{"formula": "Zr2CN", "space_group": "I4_1/amd", "share_of_atoms": 0.75, "formation_energy_eV_per_atom": -1.534, "structure_is_from": "our own calculations"}, {"formula": "ZrGa", "space_group": "I4_1/amd", "share_of_atoms": 0.25, "formation_energy_eV_per_atom": -0.724, "structure_is_from": "the Materials Project"}], "energy_above_that_mixture_meV_per_atom": 62}, "notes_on_the_results": {"notes": ["Through its 0 to 6 C and 0 to 6 N, each Zr shares edges with 3 to 12 Zr, and corners with 6 to 9 Zr (Zr–C/N–Zr 93 to 180°). That count leaves out Ga.", "The formation energy is relative to ω-Zr (lower in r²SCAN than its usual form), α-Ga, graphite and N₂ molecules.", "No lower state came from starting with parallel spins."]}, "run_times": {"relaxation_and_ground_state": ["The learned potential PET-MAD, first guess at the structure, which DFT may not use (16 atoms): 11 s on 4 vCPUs (Intel Xeon).", "r²SCAN single point, 2 runs (16 atoms): 11 s (225 k-points, light settings) and 15 s (49 k-points, spin-polarised) on 4 vCPUs (AMD EPYC).", "r²SCAN single point, 3 runs (16 atoms): from 7 s to 14 s (both of those: 225 k-points, spin-polarised, light settings) on 16 vCPUs (AMD EPYC), summing to 29 s.", "r²SCAN relaxation (16 atoms, 225 k-points, 5 steps): 12 s on 16 vCPUs (AMD EPYC).", "r²SCAN single point with band energies (16 atoms, 288 k-points, bands at 131 k-points): 14 s on 16 vCPUs (Intel Xeon).", "Together these used 17 vCPU-minutes."]}}